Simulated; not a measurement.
{"formula": "BaTeO4", "space_group": "Pbcn", "property": "Bader charges", "method": {"name": "r²SCAN, with Bader's analysis of the density", "program": "our DFT code", "known_error": "In our tests on over 100 crystals, our DFT code's and VASP's mean charges of an element differed by 0.01 e in the median, and by about 0.3 e at most, in perchlorates, where our DFT code's match a calculation with all the electrons."}, "notes": ["A Bader charge is not an oxidation state: in a salt it's usually smaller, and in an alloy it also counts how the atoms share the space.", "Our own script averages the atoms' charges, and gives any maximum of the density on a bond between two like atoms of a non-metal or metalloid to those atoms.", "The values leave out spin–orbit coupling.", "The remaining notes are on the crystal's structure and ground state.", "The gap in r²SCAN is typically 20 to 30% too narrow, by our tests."], "structure": {"cell": {"a": 5.976, "b": 13.658, "c": 5.066}, "sites": [["Ba", "4c", 0, 0.1638, 0.25], ["Te", "4c", 0, 0.433, 0.25], ["O", "8d", 0.1745, 0.4595, 0.5727], ["O", "8d", 0.2069, 0.3397, 0.1444]], "relaxed_in": "r²SCAN", "starting_structure": "a calculated one from the Alexandria database"}, "values": {"mean_charges_e": {"Ba": 1.69, "Te": 3.38, "O": -1.27}, "mean_basin_volumes_Å3": {"Ba": 26.5, "Te": 9.0, "O": 16.7}}, "ground_state": {"method": "r²SCAN", "program": "our DFT code", "energy_above_hull_meV_per_atom": 0, "magnetic_order": "none"}, "run_times": {"this_property": ["Our DFT code, r²SCAN single point with Bader charges (24 atoms, 100 k-points): 14 s on 16 vCPUs (AMD EPYC)."]}}